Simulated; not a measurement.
{"formula": "V4Co5", "space_group": "I4/mmm", "property": "magnetocrystalline anisotropy and orbital moments", "method": {"name": "r²SCAN with spin–orbit coupling, in the projected form, by second variation, summed by tetrahedra, without the spins' canting", "program": "dft", "known_error": "On 20 ferromagnetic metals in our tests, given their measured structures and orders, it had the measured easy direction for 16 and the anisotropy constant within a factor of two for 10, but another order can reverse its sign. r²SCAN has no unique form for spins that can tilt. On 60 random magnets with small cells, in the DFT code but with smearing, older PAW data and coarser k-meshes, the spin–orbit part in its multicollinear form, which we trust less, differed from the projected form's by a median of 21%, and had the other sign for 6."}, "notes": ["The anisotropy is for 0 K, and includes the dipolar energy. We haven't tested the orbital moments against measurements.", "The remaining notes are on the crystal's structure and ground state.", "r²SCAN puts the magnetic metals Cr, Fe and Co too low in energy beside many of their compounds, so one that has been made can seem unstable, most of all where that element is among its competing phases.", "r²SCAN can give a metal moments that are too large, or that the real one lacks, and can choose the wrong order."], "structure": {"cell": {"a": 7.528, "c": 3.691}, "sites": [["V", "8i", 0.3154, 0, 0], ["Co", "2a", 0, 0, 0], ["Co", "8h", 0.338, 0.338, 0]], "relaxed_in": "r²SCAN", "starting_structure": "a calculated one from the Open Quantum Materials Database"}, "values": {"anisotropy_constant_MJ_per_m3": 0.0035, "anisotropy_energy_meV_per_magnetic_atom": 0.0006, "easy_axis": "c", "direction_is_clear_of_the_k_point_error": false, "orbital_moments_μB": {"spins along c": {"V": 0.002, "Co1": 0.013, "Co2": 0.049}, "spins along a": {"V": -0.005, "Co1": 0.024, "Co2": 0.048}}}, "ground_state": {"method": "r²SCAN", "program": "dft", "energy_above_hull_meV_per_atom": 117, "magnetic_order": "antiferromagnetic"}, "notes_on_the_results": {"notes": ["In the calculated order, spins are parallel out to 2.44 Å, and opposed in all of the Co2–Co2 pairs at 2.63 Å and in none at 3.45 Å. That leaves out the Co atoms with smaller moments. An element's sites are numbered as they come in the structure. The real crystal's pattern can be another.", "Spin–orbit coupling is added to the collinear state by second variation. In r²SCAN the spin moments within atomic spheres are V ±0.43, Co1 ±0.32, Co2 ±1.27 μB. The magnetic atoms are taken to be those of Co2.", "The easy axis comes out as c. Spins at right angles to it, along a, cost 0.0006 meV per magnetic atom more, so K = 0.0035 MJ/m³, to within about 0.0113 from the k-points and how they are summed. K is too near its error, so which direction is easier isn't settled.", "In meV per magnetic atom, the energy along a less that along c is made of +0.0272 from spin–orbit coupling in second variation with smearing, −0.0037 from removing the smearing and −0.0230 from the dipolar fields between the atoms (without a sample's shape). Half the change in each element's spin–orbit energy is V +0.0002, Co +0.0259. That splits what two elements cause together equally between them, and would add up to the first part if second order were exact.", "Orbital moments are means over a site's atoms, projected on orthogonalised (Löwdin) atomic orbitals, in second variation, and positive where parallel to the atom's spin.", "The dipolar part is summed over the spin density of the run without spin–orbit coupling. It leaves out each atom's field on itself, taking an atom to be all the points that lie nearest to it. With touching spheres as the atoms, it would be −0.0229 meV per magnetic atom, in place of −0.0230.", "In its projected form, r²SCAN sees the spin density only along the direction that is being tested, so a tilt of the spins away from that direction has no exchange field. Symmetry lets the spins cant when they lie along some of these directions. The projected form leaves out the energy of that canting, which can exceed the whole anisotropy, and reverse its sign.", "The finest k-mesh has 2,000 points. The directions' energies are summed on it by tetrahedra, which have no smearing but converge more slowly with the k-mesh. The density, the spin and orbital moments and the elements' shares have a Gaussian smearing of 0.1 eV. The PAW data and the cutoff, of 561 eV, are the defaults of the DFT code."]}, "run_times": {"this_property": ["r²SCAN single point (18 atoms, 250 k-points, spin-polarised): 22 s on 8 vCPUs (Intel Xeon).", "NumPy and SciPy, dipolar sum over the spin density: 5 s on 8 vCPUs (Intel Xeon).", "r²SCAN single point with force-theorem magnetic anisotropy, continued from the converged state (18 atoms, 250 k-points, 2,000-point k-mesh for the non-self-consistent bands, spin-polarised): 5.8 min on 8 vCPUs (Intel Xeon).", "Together these used 50 vCPU-minutes."]}}